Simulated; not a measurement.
{"material": "amorphous Ta₀.₆Si₀.₄O₁.₆₇N₀.₄₂ on GaN", "family": "amorphous insulators on GaN and silicon carbide", "design": {"channel": "GaN", "host": "Ta", "guest": "Si", "share": 0.4, "nitrogen": 0.2}, "what": "one periodic stack of amorphous Ta₀.₆Si₀.₄O₁.₆₇N₀.₄₂ and GaN(0001), with two interfaces", "formula": "Ga120Ta21H18N137O64Si14", "method": "Quenched from the melt with the learned potential PET-MAD, and partly relaxed in r²SCAN with the channel's inner planes held. The barriers use this stack's line-up, HSE06 edges for the channel, and dielectric-dependent PBE0 edges for the vibrating glass. The channel is two mirrored halves, whose backs are capped with hydrogen and face each other across a gap.", "check_against_measurements": {"summary": "Barriers for holes were compared with 18 photoemission values from three groups, mostly of simple oxides on GaN. A change of insulator within one group's values was 0.63 eV off, against 1.03 eV for predicting no change, but among the metal oxides alone it was hardly better than predicting no change. Barriers for electrons failed the same check (1.6 eV off, no better than no change), and oxynitrides, the interface's own dipole and the other properties are unchecked.", "properties": {"barrier for holes": {"bar": "missed, with an error in a change of 0.63 eV, where 0.5 was allowed and predicting no change gives 1.03", "least_change_taken_as_resolved": "0.65 eV"}}, "failed": {"barrier for electrons": "an error in a change of 1.63 eV, against a bar of 0.50 and 1.60 for predicting no change"}}, "caveats": ["The hybrid's gaps of these glasses can miss those of real films by about 2 eV either way. Silica's is 9.9 eV against a measured 8.9 (Afanas'ev and Stesmans, 2000), and MgO's barriers on GaN are 2.3 eV for holes and 0.1 for electrons, against a measured 1.2 and 2.8 (Supardan and colleagues, 2019)."], "caution": "Some of these results are doubtful; see the notes after them.", "against_photoemission": "This very pair wasn't compared. In the check's Ta₂O₅ on GaN, the insulator's conduction edge over the channel's valence edge is 0.78 eV above one group's measured value, and the barrier for holes is 0.44 eV above one group's measured value. Nitrogen moves the valence edge, and this design may miss by another amount.", "quench_ps": 13.8, "barriers_ev": {"electrons": 1.372, "holes": 0.39}, "r2scan_gap_at_one_k_point_ev": 1.841, "largest_force_left_ev_angstrom": 0.083, "structure_from_learned_potential": {"lattice_angstrom": [[9.567, 5.524, 0.0], [-9.567, 5.524, 0.0], [0.0, 0.0, 46.463]], "sites_fractional": [["Ga", 0.9945, 0.5002, 0.6035], ["Ga", 0.1596, 0.8343, 0.6024], ["Ga", 0.9984, 0.9982, 0.6051], ["Ga", 0.1662, 0.337, 0.6018], ["Ga", 0.3343, 0.6642, 0.6027], ["Ga", 0.3363, 0.17, 0.6019], ["Ga", 0.4976, 0.5003, 0.6034], ["Ga", 0.6678, 0.8454, 0.6051], ["Ga", 0.4869, 0.9919, 0.6087], ["Ga", 0.6658, 0.3328, 0.603], ["Ga", 0.8289, 0.6664, 0.601], ["Ga", 0.8343, 0.1707, 0.6017], ["N", 0.1658, 0.6679, 0.5913], ["N", 0.3313, 0.9996, 0.5899], ["N", 0.1651, 0.1658, 0.5914], ["N", 0.3337, 0.5005, 0.5886], ["N", 0.4984, 0.837, 0.5909], ["N", 0.5001, 0.3352, 0.5887], ["N", 0.6626, 0.6734, 0.5914], ["N", 0.8371, 0.0043, 0.5895], ["N", 0.6585, 0.1585, 0.5923], ["N", 0.8303, 0.5001, 0.5883], ["N", 0.9944, 0.8343, 0.5888], ["N", 0.9979, 0.3363, 0.5882], ["Ga", 0.1664, 0.6665, 0.5483], ["Ga", 0.3343, 0.9999, 0.5481], ["Ga", 0.166, 0.1659, 0.5483], ["Ga", 0.3338, 0.5002, 0.5473], ["Ga", 0.5005, 0.8351, 0.5486], ["Ga", 0.5003, 0.3338, 0.5474], ["Ga", 0.6656, 0.6679, 0.5483], ["Ga", 0.8342, 0.0001, 0.5479], ["Ga", 0.6645, 0.1646, 0.5488], ["Ga", 0.8332, 0.4996, 0.5472], ["Ga", 0.9995, 0.8341, 0.5473], ["Ga", 0.9996, 0.3339, 0.5471], ["N", 0.0, 0.5, 0.5342], ["N", 0.1667, 0.8333, 0.5342], ["N", 0.0, 0.0, 0.5342], ["N", 0.1667, 0.3333, 0.5342], ["N", 0.3333, 0.6667, 0.5342], ["N", 0.3333, 0.1667, 0.5342], ["N", 0.5, 0.5, 0.5342], ["N", 0.6667, 0.8333, 0.5342], ["N", 0.5, 0.0, 0.5342], ["N", 0.6667, 0.3333, 0.5342], ["N", 0.8333, 0.6667, 0.5342], ["N", 0.8333, 0.1667, 0.5342], ["Ga", 0.0, 0.5, 0.4921], ["Ga", 0.1667, 0.8333, 0.4921], ["Ga", 0.0, 0.0, 0.4921], ["Ga", 0.1667, 0.3333, 0.4921], ["Ga", 0.3333, 0.6667, 0.4921], ["Ga", 0.3333, 0.1667, 0.4921], ["Ga", 0.5, 0.5, 0.4921], ["Ga", 0.6667, 0.8333, 0.4921], ["Ga", 0.5, 0.0, 0.4921], ["Ga", 0.6667, 0.3333, 0.4921], ["Ga", 0.8333, 0.6667, 0.4921], ["Ga", 0.8333, 0.1667, 0.4921], ["N", 0.1667, 0.6667, 0.4783], ["N", 0.3333, 1.0, 0.4783], ["N", 0.1667, 0.1667, 0.4783], ["N", 0.3333, 0.5, 0.4783], ["N", 0.5, 0.8333, 0.4783], ["N", 0.5, 0.3333, 0.4783], ["N", 0.6667, 0.6667, 0.4783], ["N", 0.8333, 1.0, 0.4783], ["N", 0.6667, 0.1667, 0.4783], ["N", 0.8333, 0.5, 0.4783], ["N", 0.0, 0.8333, 0.4783], ["N", 1.0, 0.3333, 0.4783], ["Ga", 0.1667, 0.6667, 0.4362], ["Ga", 0.3333, 1.0, 0.4362], ["Ga", 0.1667, 0.1667, 0.4362], ["Ga", 0.3333, 0.5, 0.4362], ["Ga", 0.5, 0.8333, 0.4362], ["Ga", 0.5, 0.3333, 0.4362], ["Ga", 0.6667, 0.6667, 0.4362], ["Ga", 0.8333, 1.0, 0.4362], ["Ga", 0.6667, 0.1667, 0.4362], ["Ga", 0.8333, 0.5, 0.4362], ["Ga", 0.0, 0.8333, 0.4362], ["Ga", 1.0, 0.3333, 0.4362], ["N", 0.0, 0.5, 0.4224], ["N", 0.1667, 0.8333, 0.4224], ["N", 0.0, 0.0, 0.4224], ["N", 0.1667, 0.3333, 0.4224], ["N", 0.3333, 0.6667, 0.4224], ["N", 0.3333, 0.1667, 0.4224], ["N", 0.5, 0.5, 0.4224], ["N", 0.6667, 0.8333, 0.4224], ["N", 0.5, 0.0, 0.4224], ["N", 0.6667, 0.3333, 0.4224], ["N", 0.8333, 0.6667, 0.4224], ["N", 0.8333, 0.1667, 0.4224], ["Ga", 0.0, 0.5, 0.3803], ["Ga", 0.1667, 0.8333, 0.3803], ["Ga", 0.0, 0.0, 0.3803], ["Ga", 0.1667, 0.3333, 0.3803], ["Ga", 0.3333, 0.6667, 0.3803], ["Ga", 0.3333, 0.1667, 0.3803], ["Ga", 0.5, 0.5, 0.3803], ["Ga", 0.6667, 0.8333, 0.3803], ["Ga", 0.5, 0.0, 0.3803], ["Ga", 0.6667, 0.3333, 0.3803], ["Ga", 0.8333, 0.6667, 0.3803], ["Ga", 0.8333, 0.1667, 0.3803], ["N", 0.1667, 0.6667, 0.3665], ["N", 0.3333, 1.0, 0.3665], ["N", 0.1667, 0.1667, 0.3665], ["N", 0.3333, 0.5, 0.3665], ["N", 0.5, 0.8333, 0.3665], ["N", 0.5, 0.3333, 0.3665], ["N", 0.6667, 0.6667, 0.3665], ["N", 0.8333, 1.0, 0.3665], ["N", 0.6667, 0.1667, 0.3665], ["N", 0.8333, 0.5, 0.3665], ["N", 0.0, 0.8333, 0.3665], ["N", 1.0, 0.3333, 0.3665], ["H", 0.3333, 1.0, 0.3446], ["H", 0.1667, 0.1667, 0.3446], ["H", 0.3333, 0.5, 0.3446], ["H", 0.5, 0.8333, 0.3446], ["H", 0.6667, 0.6667, 0.3446], ["H", 0.6667, 0.1667, 0.3446], ["H", 0.8333, 0.5, 0.3446], ["H", 0.0, 0.8333, 0.3446], ["H", 1.0, 0.3333, 0.3446], ["Ga", 0.9971, 0.5032, 0.0003], ["Ga", 0.167, 0.8372, 0.001], ["Ga", 0.0008, 0.0034, 0.9989], ["Ga", 0.1623, 0.3343, 0.9994], ["Ga", 0.3328, 0.6647, 0.9991], ["Ga", 0.3289, 0.1735, 0.9953], ["Ga", 0.4994, 0.4986, 0.0033], ["Ga", 0.6712, 0.8369, 0.0033], ["Ga", 0.4975, 0.0043, 0.0005], ["Ga", 0.6751, 0.3361, 0.0032], ["Ga", 0.835, 0.6697, 0.001], ["Ga", 0.8297, 0.1659, 0.0004], ["N", 0.1701, 0.6703, 0.014], ["N", 0.3318, 0.0081, 0.0125], ["N", 0.1662, 0.1703, 0.0131], ["N", 0.3308, 0.4984, 0.0144], ["N", 0.4993, 0.8351, 0.0126], ["N", 0.5005, 0.3295, 0.0129], ["N", 0.6673, 0.6678, 0.0148], ["N", 0.836, 0.0032, 0.0148], ["N", 0.6651, 0.1635, 0.0156], ["N", 0.8358, 0.506, 0.0157], ["N", 0.0002, 0.8385, 0.0142], ["N", 0.9951, 0.3341, 0.0134], ["Ga", 0.1674, 0.6672, 0.0558], ["Ga", 0.333, 0.002, 0.0551], ["Ga", 0.1671, 0.1671, 0.0551], ["Ga", 0.3321, 0.4996, 0.0561], ["Ga", 0.4991, 0.8334, 0.0556], ["Ga", 0.499, 0.331, 0.0556], ["Ga", 0.6675, 0.6667, 0.0566], ["Ga", 0.835, 0.0012, 0.0563], ["Ga", 0.6669, 0.1656, 0.0567], ["Ga", 0.8345, 0.5013, 0.0568], ["Ga", 0.0001, 0.8345, 0.0559], ["Ga", 0.9993, 0.3333, 0.0556], ["N", 0.0, 0.5, 0.0697], ["N", 0.1667, 0.8333, 0.0697], ["N", 0.0, 0.0, 0.0697], ["N", 0.1667, 0.3333, 0.0697], ["N", 0.3333, 0.6667, 0.0697], ["N", 0.3333, 0.1667, 0.0697], ["N", 0.5, 0.5, 0.0697], ["N", 0.6667, 0.8333, 0.0697], ["N", 0.5, 0.0, 0.0697], ["N", 0.6667, 0.3333, 0.0697], ["N", 0.8333, 0.6667, 0.0697], ["N", 0.8333, 0.1667, 0.0697], ["Ga", 0.0, 0.5, 0.1118], ["Ga", 0.1667, 0.8333, 0.1118], ["Ga", 0.0, 0.0, 0.1118], ["Ga", 0.1667, 0.3333, 0.1118], ["Ga", 0.3333, 0.6667, 0.1118], ["Ga", 0.3333, 0.1667, 0.1118], ["Ga", 0.5, 0.5, 0.1118], ["Ga", 0.6667, 0.8333, 0.1118], ["Ga", 0.5, 0.0, 0.1118], ["Ga", 0.6667, 0.3333, 0.1118], ["Ga", 0.8333, 0.6667, 0.1118], ["Ga", 0.8333, 0.1667, 0.1118], ["N", 0.1667, 0.6667, 0.1256], ["N", 0.3333, 1.0, 0.1256], ["N", 0.1667, 0.1667, 0.1256], ["N", 0.3333, 0.5, 0.1256], ["N", 0.5, 0.8333, 0.1256], ["N", 0.5, 0.3333, 0.1256], ["N", 0.6667, 0.6667, 0.1256], ["N", 0.8333, 1.0, 0.1256], ["N", 0.6667, 0.1667, 0.1256], ["N", 0.8333, 0.5, 0.1256], ["N", 0.0, 0.8333, 0.1256], ["N", 1.0, 0.3333, 0.1256], ["Ga", 0.1667, 0.6667, 0.1677], ["Ga", 0.3333, 1.0, 0.1677], ["Ga", 0.1667, 0.1667, 0.1677], ["Ga", 0.3333, 0.5, 0.1677], ["Ga", 0.5, 0.8333, 0.1677], ["Ga", 0.5, 0.3333, 0.1677], ["Ga", 0.6667, 0.6667, 0.1677], ["Ga", 0.8333, 1.0, 0.1677], ["Ga", 0.6667, 0.1667, 0.1677], ["Ga", 0.8333, 0.5, 0.1677], ["Ga", 0.0, 0.8333, 0.1677], ["Ga", 1.0, 0.3333, 0.1677], ["N", 0.0, 0.5, 0.1815], ["N", 0.1667, 0.8333, 0.1815], ["N", 0.0, 0.0, 0.1815], ["N", 0.1667, 0.3333, 0.1815], ["N", 0.3333, 0.6667, 0.1815], ["N", 0.3333, 0.1667, 0.1815], ["N", 0.5, 0.5, 0.1815], ["N", 0.6667, 0.8333, 0.1815], ["N", 0.5, 0.0, 0.1815], ["N", 0.6667, 0.3333, 0.1815], ["N", 0.8333, 0.6667, 0.1815], ["N", 0.8333, 0.1667, 0.1815], ["Ga", 0.0, 0.5, 0.2236], ["Ga", 0.1667, 0.8333, 0.2236], ["Ga", 0.0, 0.0, 0.2236], ["Ga", 0.1667, 0.3333, 0.2236], ["Ga", 0.3333, 0.6667, 0.2236], ["Ga", 0.3333, 0.1667, 0.2236], ["Ga", 0.5, 0.5, 0.2236], ["Ga", 0.6667, 0.8333, 0.2236], ["Ga", 0.5, 0.0, 0.2236], ["Ga", 0.6667, 0.3333, 0.2236], ["Ga", 0.8333, 0.6667, 0.2236], ["Ga", 0.8333, 0.1667, 0.2236], ["N", 0.1667, 0.6667, 0.2374], ["N", 0.3333, 1.0, 0.2374], ["N", 0.1667, 0.1667, 0.2374], ["N", 0.3333, 0.5, 0.2374], ["N", 0.5, 0.8333, 0.2374], ["N", 0.5, 0.3333, 0.2374], ["N", 0.6667, 0.6667, 0.2374], ["N", 0.8333, 1.0, 0.2374], ["N", 0.6667, 0.1667, 0.2374], ["N", 0.8333, 0.5, 0.2374], ["N", 0.0, 0.8333, 0.2374], ["N", 1.0, 0.3333, 0.2374], ["H", 0.3333, 1.0, 0.2593], ["H", 0.1667, 0.1667, 0.2593], ["H", 0.3333, 0.5, 0.2593], ["H", 0.5, 0.8333, 0.2593], ["H", 0.6667, 0.6667, 0.2593], ["H", 0.6667, 0.1667, 0.2593], ["H", 0.8333, 0.5, 0.2593], ["H", 0.0, 0.8333, 0.2593], ["H", 1.0, 0.3333, 0.2593], ["O", 0.1418, 0.8833, 0.64], ["N", 0.096, 0.8186, 0.7715], ["O", 0.6915, 0.0112, 0.7968], ["O", 0.9625, 0.9883, 0.6464], ["O", 0.1424, 0.4384, 0.8482], ["N", 0.0269, 0.5421, 0.9603], ["Ta", 0.8318, 0.516, 0.6629], ["Ta", 0.1336, 0.5875, 0.8735], ["N", 0.0405, 0.3641, 0.6905], ["Ta", 0.6501, 0.7352, 0.7108], ["O", 0.4057, 0.42, 0.7535], ["N", 0.9905, 0.0271, 0.9584], ["Si", 0.9921, 0.3576, 0.7591], ["O", 0.6637, 0.8496, 0.7461], ["N", 0.3447, 0.6405, 0.9578], ["N", 0.974, 0.8852, 0.7205], ["O", 0.856, 0.3275, 0.7769], ["Si", 0.8308, 0.9968, 0.9464], ["O", 0.1592, 0.3687, 0.6398], ["Ta", 0.0173, 0.6996, 0.9405], ["O", 0.3609, 0.1612, 0.6427], ["O", 0.1527, 0.7705, 0.8647], ["O", 0.6726, 0.7195, 0.8068], ["Si", 0.6364, 0.0786, 0.8218], ["O", 0.6186, 0.3459, 0.7538], ["Ta", 0.2128, 0.5333, 0.8101], ["O", 0.1515, 0.6601, 0.913], ["O", 0.5434, 0.5769, 0.9151], ["O", 0.5332, 0.8173, 0.6958], ["N", 0.1108, 0.6151, 0.8057], ["Si", 0.0223, 0.3576, 0.6541], ["O", 0.8622, 0.668, 0.9621], ["O", 0.5904, 0.7961, 0.8667], ["O", 0.1384, 0.3566, 0.9605], ["O", 0.5082, 0.0443, 0.9612], ["O", 0.2809, 0.0496, 0.8589], ["O", 0.5143, 0.5077, 0.9639], ["N", 0.2048, 0.9976, 0.6876], ["O", 0.971, 0.7389, 0.8243], ["O", 0.0303, 0.4904, 0.737], ["Ta", 0.4551, 0.3724, 0.9318], ["Si", 0.3037, 0.482, 0.7596], ["N", 0.6795, 0.4625, 0.6917], ["O", 0.7162, 0.1581, 0.9072], ["O", 0.662, 0.2316, 0.8146], ["Ta", 0.1592, 0.5131, 0.9403], ["O", 0.7015, 0.8395, 0.962], ["Si", 0.617, 0.58, 0.8276], ["O", 0.8903, 0.1905, 0.6426], ["O", 0.5374, 0.8354, 0.9189], ["O", 0.5046, 0.5618, 0.7009], ["O", 0.3305, 0.7025, 0.8461], ["O", 0.7918, 0.1128, 0.9604], ["Si", 0.286, 0.9994, 0.6565], ["Ta", 0.6481, 0.9758, 0.8875], ["O", 0.8425, 0.6595, 0.6403], ["O", 0.157, 0.207, 0.8532], ["Ta", 0.728, 0.8754, 0.7829], ["Ta", 0.7183, 0.3833, 0.7876], ["O", 0.5709, 0.2987, 0.9259], ["Si", 0.1382, 0.1069, 0.9369], ["O", 0.3827, 0.6709, 0.6414], ["O", 0.3302, 0.5664, 0.8875], ["O", 0.7821, 0.793, 0.6816], ["N", 0.669, 0.3474, 0.6429], ["O", 0.1561, 0.8462, 0.9614], ["O", 0.3759, 0.6098, 0.7837], ["Si", 0.4423, 0.6599, 0.8621], ["O", 0.6908, 0.6309, 0.7381], ["Ta", 0.9165, 0.6959, 0.8634], ["O", 0.7131, 0.0703, 0.8508], ["Ta", 0.0599, 0.9477, 0.756], ["O", 0.8663, 0.0753, 0.6905], ["N", 0.4059, 0.9429, 0.6506], ["O", 0.9542, 0.2177, 0.7395], ["O", 0.0848, 0.4165, 0.902], ["N", 0.3005, 0.2142, 0.9542], ["O", 0.4803, 0.4652, 0.6422], ["Si", 0.2505, 0.1414, 0.7092], ["O", 0.4658, 0.5535, 0.8408], ["O", 0.9191, 0.9615, 0.7806], ["O", 0.8628, 0.5667, 0.7836], ["O", 0.2706, 0.5207, 0.7279], ["O", 0.9481, 0.5307, 0.8652], ["Ta", 0.6509, 0.1902, 0.9414], ["N", 0.105, 0.1817, 0.9071], ["Ta", 0.5206, 0.3516, 0.6645], ["Ta", 0.128, 0.0494, 0.8776], ["O", 0.9718, 0.6739, 0.6877], ["O", 0.8008, 0.9782, 0.9124], ["O", 0.2348, 0.1009, 0.7436], ["O", 0.7506, 0.3324, 0.9674], ["O", 0.7246, 0.614, 0.8547], ["Ta", 0.9903, 0.8486, 0.6819], ["O", 0.6116, 0.4521, 0.8101], ["O", 0.365, 0.342, 0.8959], ["O", 0.2156, 0.6587, 0.6914], ["O", 0.9651, 0.8939, 0.8662], ["N", 0.4649, 0.9634, 0.8835], ["Ta", 0.5514, 0.4355, 0.7264], ["N", 0.9705, 0.4709, 0.644], ["O", 0.1535, 0.9926, 0.9157], ["N", 0.1417, 0.3929, 0.778], ["O", 0.4676, 0.9777, 0.8219], ["N", 0.4142, 0.2702, 0.7016], ["Si", 0.9987, 0.2078, 0.7068], ["Ta", 0.5272, 0.6954, 0.9408], ["Ta", 0.3448, 0.9186, 0.8543], ["O", 0.1344, 0.1909, 0.7043], ["Si", 0.1392, 0.5154, 0.7109], ["O", 0.9298, 0.6996, 0.9047], ["Ta", 0.3867, 0.7779, 0.6713], ["Si", 0.0164, 0.69, 0.795], ["O", 0.6936, 0.9287, 0.642], ["Ta", 0.1978, 0.3411, 0.8822], ["Si", 0.8436, 0.0295, 0.6566]]}, "structure_after_r2scan": {"lattice_angstrom": [[9.567, 5.524, 0.0], [-9.567, 5.524, 0.0], [0.0, 0.0, 46.463]], "sites_fractional": [["Ga", 0.9961, 0.4976, 0.6039], ["Ga", 0.1612, 0.8328, 0.6026], ["Ga", 0.9999, 0.9968, 0.6051], ["Ga", 0.1676, 0.3349, 0.6018], ["Ga", 0.3361, 0.6633, 0.603], ["Ga", 0.3374, 0.1676, 0.6024], ["Ga", 0.4985, 0.4984, 0.6037], ["Ga", 0.6695, 0.8431, 0.6052], ["Ga", 0.4884, 0.99, 0.609], ["Ga", 0.6667, 0.3312, 0.6035], ["Ga", 0.8303, 0.664, 0.6013], ["Ga", 0.8358, 0.1688, 0.602], ["N", 0.1673, 0.6665, 0.5914], ["N", 0.3328, 0.998, 0.5899], ["N", 0.1669, 0.1642, 0.5912], ["N", 0.335, 0.4993, 0.5888], ["N", 0.5002, 0.8355, 0.591], ["N", 0.501, 0.3334, 0.5889], ["N", 0.6641, 0.6713, 0.5914], ["N", 0.8382, 0.0029, 0.5895], ["N", 0.6606, 0.1574, 0.5923], ["N", 0.8321, 0.4982, 0.5884], ["N", 0.9957, 0.8326, 0.589], ["N", 0.9993, 0.3341, 0.5883], ["Ga", 0.1666, 0.6664, 0.5485], ["Ga", 0.3345, 0.9999, 0.5482], ["Ga", 0.1663, 0.1657, 0.5484], ["Ga", 0.334, 0.5002, 0.5474], ["Ga", 0.5006, 0.8351, 0.5488], ["Ga", 0.5004, 0.3336, 0.5476], ["Ga", 0.6658, 0.6677, 0.5486], ["Ga", 0.8343, 0.0002, 0.548], ["Ga", 0.6646, 0.1644, 0.5491], ["Ga", 0.8333, 0.4993, 0.5474], ["Ga", 0.9995, 0.8339, 0.5475], ["Ga", 0.9997, 0.3337, 0.5472], ["N", 0.0, 0.5, 0.5342], ["N", 0.1667, 0.8333, 0.5342], ["N", 0.0, 0.0, 0.5342], ["N", 0.1667, 0.3333, 0.5342], ["N", 0.3333, 0.6667, 0.5342], ["N", 0.3333, 0.1667, 0.5342], ["N", 0.5, 0.5, 0.5342], ["N", 0.6667, 0.8333, 0.5342], ["N", 0.5, 0.0, 0.5342], ["N", 0.6667, 0.3333, 0.5342], ["N", 0.8333, 0.6667, 0.5342], ["N", 0.8333, 0.1667, 0.5342], ["Ga", 0.0, 0.5, 0.4921], ["Ga", 0.1667, 0.8333, 0.4921], ["Ga", 0.0, 0.0, 0.4921], ["Ga", 0.1667, 0.3333, 0.4921], ["Ga", 0.3333, 0.6667, 0.4921], ["Ga", 0.3333, 0.1667, 0.4921], ["Ga", 0.5, 0.5, 0.4921], ["Ga", 0.6667, 0.8333, 0.4921], ["Ga", 0.5, 0.0, 0.4921], ["Ga", 0.6667, 0.3333, 0.4921], ["Ga", 0.8333, 0.6667, 0.4921], ["Ga", 0.8333, 0.1667, 0.4921], ["N", 0.1667, 0.6667, 0.4783], ["N", 0.3333, 1.0, 0.4783], ["N", 0.1667, 0.1667, 0.4783], ["N", 0.3333, 0.5, 0.4783], ["N", 0.5, 0.8333, 0.4783], ["N", 0.5, 0.3333, 0.4783], ["N", 0.6667, 0.6667, 0.4783], ["N", 0.8333, 1.0, 0.4783], ["N", 0.6667, 0.1667, 0.4783], ["N", 0.8333, 0.5, 0.4783], ["N", 0.0, 0.8333, 0.4783], ["N", 1.0, 0.3333, 0.4783], ["Ga", 0.1667, 0.6667, 0.4362], ["Ga", 0.3333, 1.0, 0.4362], ["Ga", 0.1667, 0.1667, 0.4362], ["Ga", 0.3333, 0.5, 0.4362], ["Ga", 0.5, 0.8333, 0.4362], ["Ga", 0.5, 0.3333, 0.4362], ["Ga", 0.6667, 0.6667, 0.4362], ["Ga", 0.8333, 1.0, 0.4362], ["Ga", 0.6667, 0.1667, 0.4362], ["Ga", 0.8333, 0.5, 0.4362], ["Ga", 0.0, 0.8333, 0.4362], ["Ga", 1.0, 0.3333, 0.4362], ["N", 0.0, 0.5, 0.4224], ["N", 0.1667, 0.8333, 0.4224], ["N", 0.0, 0.0, 0.4224], ["N", 0.1667, 0.3333, 0.4224], ["N", 0.3333, 0.6667, 0.4224], ["N", 0.3333, 0.1667, 0.4224], ["N", 0.5, 0.5, 0.4224], ["N", 0.6667, 0.8333, 0.4224], ["N", 0.5, 0.0, 0.4224], ["N", 0.6667, 0.3333, 0.4224], ["N", 0.8333, 0.6667, 0.4224], ["N", 0.8333, 0.1667, 0.4224], ["Ga", 0.0, 0.5, 0.3803], ["Ga", 0.1667, 0.8333, 0.3803], ["Ga", 0.0, 0.0, 0.3803], ["Ga", 0.1667, 0.3333, 0.3803], ["Ga", 0.3333, 0.6667, 0.3803], ["Ga", 0.3333, 0.1667, 0.3803], ["Ga", 0.5, 0.5, 0.3803], ["Ga", 0.6667, 0.8333, 0.3803], ["Ga", 0.5, 0.0, 0.3803], ["Ga", 0.6667, 0.3333, 0.3803], ["Ga", 0.8333, 0.6667, 0.3803], ["Ga", 0.8333, 0.1667, 0.3803], ["N", 0.1667, 0.6667, 0.3665], ["N", 0.3333, 1.0, 0.3665], ["N", 0.1667, 0.1667, 0.3665], ["N", 0.3333, 0.5, 0.3665], ["N", 0.5, 0.8333, 0.3665], ["N", 0.5, 0.3333, 0.3665], ["N", 0.6667, 0.6667, 0.3665], ["N", 0.8333, 1.0, 0.3665], ["N", 0.6667, 0.1667, 0.3665], ["N", 0.8333, 0.5, 0.3665], ["N", 0.0, 0.8333, 0.3665], ["N", 1.0, 0.3333, 0.3665], ["H", 0.3333, 1.0, 0.3446], ["H", 0.1667, 0.1667, 0.3446], ["H", 0.3333, 0.5, 0.3446], ["H", 0.5, 0.8333, 0.3446], ["H", 0.6667, 0.6667, 0.3446], ["H", 0.6667, 0.1667, 0.3446], ["H", 0.8333, 0.5, 0.3446], ["H", 0.0, 0.8333, 0.3446], ["H", 1.0, 0.3333, 0.3446], ["Ga", 0.9983, 0.5018, 0.9996], ["Ga", 0.1679, 0.8357, 0.0009], ["Ga", 0.0023, 0.0029, 0.9988], ["Ga", 0.1633, 0.3334, 0.9993], ["Ga", 0.3342, 0.6634, 0.9986], ["Ga", 0.3294, 0.172, 0.9951], ["Ga", 0.5003, 0.497, 0.0032], ["Ga", 0.6727, 0.8362, 0.0031], ["Ga", 0.498, 0.0033, 0.0006], ["Ga", 0.6768, 0.3346, 0.0028], ["Ga", 0.8367, 0.6689, 0.0008], ["Ga", 0.8304, 0.1648, 0.0002], ["N", 0.1716, 0.6691, 0.0138], ["N", 0.3325, 0.0068, 0.0126], ["N", 0.1675, 0.1698, 0.0131], ["N", 0.3321, 0.4974, 0.0143], ["N", 0.5007, 0.8341, 0.0124], ["N", 0.502, 0.3281, 0.0127], ["N", 0.6687, 0.667, 0.0146], ["N", 0.8372, 0.0025, 0.0147], ["N", 0.666, 0.1621, 0.0156], ["N", 0.8371, 0.505, 0.0154], ["N", 0.0014, 0.8377, 0.0142], ["N", 0.9957, 0.333, 0.0133], ["Ga", 0.1675, 0.6671, 0.0555], ["Ga", 0.333, 0.0019, 0.0551], ["Ga", 0.1672, 0.1671, 0.0551], ["Ga", 0.332, 0.4995, 0.056], ["Ga", 0.4991, 0.8332, 0.0555], ["Ga", 0.4992, 0.3307, 0.0555], ["Ga", 0.6677, 0.6666, 0.0565], ["Ga", 0.8351, 0.0013, 0.0563], ["Ga", 0.6669, 0.1655, 0.0567], ["Ga", 0.8347, 0.5013, 0.0566], ["Ga", 0.0002, 0.8344, 0.0558], ["Ga", 0.9993, 0.3334, 0.0554], ["N", 0.0, 0.5, 0.0697], ["N", 0.1667, 0.8333, 0.0697], ["N", 0.0, 0.0, 0.0697], ["N", 0.1667, 0.3333, 0.0697], ["N", 0.3333, 0.6667, 0.0697], ["N", 0.3333, 0.1667, 0.0697], ["N", 0.5, 0.5, 0.0697], ["N", 0.6667, 0.8333, 0.0697], ["N", 0.5, 0.0, 0.0697], ["N", 0.6667, 0.3333, 0.0697], ["N", 0.8333, 0.6667, 0.0697], ["N", 0.8333, 0.1667, 0.0697], ["Ga", 0.0, 0.5, 0.1118], ["Ga", 0.1667, 0.8333, 0.1118], ["Ga", 0.0, 0.0, 0.1118], ["Ga", 0.1667, 0.3333, 0.1118], ["Ga", 0.3333, 0.6667, 0.1118], ["Ga", 0.3333, 0.1667, 0.1118], ["Ga", 0.5, 0.5, 0.1118], ["Ga", 0.6667, 0.8333, 0.1118], ["Ga", 0.5, 0.0, 0.1118], ["Ga", 0.6667, 0.3333, 0.1118], ["Ga", 0.8333, 0.6667, 0.1118], ["Ga", 0.8333, 0.1667, 0.1118], ["N", 0.1667, 0.6667, 0.1256], ["N", 0.3333, 1.0, 0.1256], ["N", 0.1667, 0.1667, 0.1256], ["N", 0.3333, 0.5, 0.1256], ["N", 0.5, 0.8333, 0.1256], ["N", 0.5, 0.3333, 0.1256], ["N", 0.6667, 0.6667, 0.1256], ["N", 0.8333, 1.0, 0.1256], ["N", 0.6667, 0.1667, 0.1256], ["N", 0.8333, 0.5, 0.1256], ["N", 0.0, 0.8333, 0.1256], ["N", 1.0, 0.3333, 0.1256], ["Ga", 0.1667, 0.6667, 0.1677], ["Ga", 0.3333, 1.0, 0.1677], ["Ga", 0.1667, 0.1667, 0.1677], ["Ga", 0.3333, 0.5, 0.1677], ["Ga", 0.5, 0.8333, 0.1677], ["Ga", 0.5, 0.3333, 0.1677], ["Ga", 0.6667, 0.6667, 0.1677], ["Ga", 0.8333, 1.0, 0.1677], ["Ga", 0.6667, 0.1667, 0.1677], ["Ga", 0.8333, 0.5, 0.1677], ["Ga", 0.0, 0.8333, 0.1677], ["Ga", 1.0, 0.3333, 0.1677], ["N", 0.0, 0.5, 0.1815], ["N", 0.1667, 0.8333, 0.1815], ["N", 0.0, 0.0, 0.1815], ["N", 0.1667, 0.3333, 0.1815], ["N", 0.3333, 0.6667, 0.1815], ["N", 0.3333, 0.1667, 0.1815], ["N", 0.5, 0.5, 0.1815], ["N", 0.6667, 0.8333, 0.1815], ["N", 0.5, 0.0, 0.1815], ["N", 0.6667, 0.3333, 0.1815], ["N", 0.8333, 0.6667, 0.1815], ["N", 0.8333, 0.1667, 0.1815], ["Ga", 0.0, 0.5, 0.2236], ["Ga", 0.1667, 0.8333, 0.2236], ["Ga", 0.0, 0.0, 0.2236], ["Ga", 0.1667, 0.3333, 0.2236], ["Ga", 0.3333, 0.6667, 0.2236], ["Ga", 0.3333, 0.1667, 0.2236], ["Ga", 0.5, 0.5, 0.2236], ["Ga", 0.6667, 0.8333, 0.2236], ["Ga", 0.5, 0.0, 0.2236], ["Ga", 0.6667, 0.3333, 0.2236], ["Ga", 0.8333, 0.6667, 0.2236], ["Ga", 0.8333, 0.1667, 0.2236], ["N", 0.1667, 0.6667, 0.2374], ["N", 0.3333, 1.0, 0.2374], ["N", 0.1667, 0.1667, 0.2374], ["N", 0.3333, 0.5, 0.2374], ["N", 0.5, 0.8333, 0.2374], ["N", 0.5, 0.3333, 0.2374], ["N", 0.6667, 0.6667, 0.2374], ["N", 0.8333, 1.0, 0.2374], ["N", 0.6667, 0.1667, 0.2374], ["N", 0.8333, 0.5, 0.2374], ["N", 0.0, 0.8333, 0.2374], ["N", 1.0, 0.3333, 0.2374], ["H", 0.3333, 1.0, 0.2593], ["H", 0.1667, 0.1667, 0.2593], ["H", 0.3333, 0.5, 0.2593], ["H", 0.5, 0.8333, 0.2593], ["H", 0.6667, 0.6667, 0.2593], ["H", 0.6667, 0.1667, 0.2593], ["H", 0.8333, 0.5, 0.2593], ["H", 0.0, 0.8333, 0.2593], ["H", 1.0, 0.3333, 0.2593], ["O", 0.146, 0.8784, 0.6403], ["N", 0.11, 0.8207, 0.7744], ["O", 0.6988, 0.0087, 0.7967], ["O", 0.9683, 0.9875, 0.6459], ["O", 0.1434, 0.4308, 0.848], ["N", 0.031, 0.5407, 0.9597], ["Ta", 0.8353, 0.5099, 0.6633], ["Ta", 0.1281, 0.5762, 0.8727], ["N", 0.0451, 0.3564, 0.6906], ["Ta", 0.6556, 0.731, 0.7112], ["O", 0.4086, 0.4102, 0.7541], ["N", 0.9923, 0.023, 0.958], ["Si", 0.9966, 0.3494, 0.7593], ["O", 0.6718, 0.8449, 0.7463], ["N", 0.3476, 0.6359, 0.9575], ["N", 0.9814, 0.874, 0.7231], ["O", 0.8616, 0.3193, 0.7774], ["Si", 0.8326, 0.9919, 0.946], ["O", 0.1612, 0.3607, 0.6399], ["Ta", 0.0216, 0.6989, 0.9402], ["O", 0.3631, 0.1571, 0.6427], ["O", 0.1512, 0.7595, 0.8635], ["O", 0.6786, 0.7188, 0.8072], ["Si", 0.6406, 0.074, 0.8213], ["O", 0.6221, 0.3365, 0.7537], ["Ta", 0.2177, 0.5267, 0.8098], ["O", 0.1518, 0.6529, 0.9122], ["O", 0.5454, 0.5713, 0.9148], ["O", 0.5396, 0.8123, 0.6954], ["N", 0.1111, 0.6037, 0.8061], ["Si", 0.0255, 0.3517, 0.6543], ["O", 0.867, 0.6668, 0.9619], ["O", 0.5925, 0.7877, 0.8669], ["O", 0.1377, 0.3539, 0.9606], ["O", 0.5092, 0.0406, 0.9612], ["O", 0.2857, 0.0393, 0.8583], ["O", 0.5159, 0.5028, 0.964], ["N", 0.2117, 0.9929, 0.6882], ["O", 0.9615, 0.7165, 0.8237], ["O", 0.0357, 0.4827, 0.7373], ["Ta", 0.4586, 0.3676, 0.9317], ["Si", 0.3069, 0.4735, 0.7596], ["N", 0.6826, 0.457, 0.6918], ["O", 0.7125, 0.1493, 0.907], ["O", 0.6661, 0.2274, 0.8145], ["Ta", 0.1627, 0.5099, 0.9397], ["O", 0.705, 0.836, 0.962], ["Si", 0.6236, 0.5783, 0.8275], ["O", 0.8919, 0.1855, 0.6428], ["O", 0.5413, 0.8302, 0.9192], ["O", 0.5094, 0.5572, 0.7016], ["O", 0.3348, 0.6953, 0.8453], ["O", 0.7924, 0.1076, 0.9603], ["Si", 0.2896, 0.9951, 0.6568], ["Ta", 0.6484, 0.968, 0.8871], ["O", 0.8418, 0.6498, 0.6404], ["O", 0.1637, 0.2016, 0.8526], ["Ta", 0.7384, 0.8748, 0.7831], ["Ta", 0.7254, 0.3787, 0.7872], ["O", 0.5741, 0.2937, 0.9268], ["Si", 0.14, 0.1015, 0.9364], ["O", 0.3851, 0.6686, 0.6416], ["O", 0.3336, 0.5569, 0.8869], ["O", 0.7918, 0.7907, 0.6825], ["N", 0.6717, 0.341, 0.6434], ["O", 0.1597, 0.8449, 0.9614], ["O", 0.3791, 0.6034, 0.783], ["Si", 0.445, 0.6518, 0.8615], ["O", 0.6936, 0.6233, 0.7387], ["Ta", 0.9174, 0.6902, 0.8632], ["O", 0.7142, 0.0644, 0.8508], ["Ta", 0.0732, 0.9477, 0.758], ["O", 0.8724, 0.0684, 0.6905], ["N", 0.4102, 0.9396, 0.6507], ["O", 0.9575, 0.2099, 0.7397], ["O", 0.088, 0.4099, 0.9016], ["N", 0.3018, 0.2097, 0.9539], ["O", 0.4854, 0.4634, 0.6424], ["Si", 0.2579, 0.1359, 0.7099], ["O", 0.4687, 0.5462, 0.84], ["O", 0.9301, 0.9616, 0.7812], ["O", 0.872, 0.5605, 0.7803], ["O", 0.274, 0.5095, 0.7277], ["O", 0.9432, 0.5198, 0.8659], ["Ta", 0.6549, 0.1844, 0.9417], ["N", 0.1086, 0.1767, 0.9067], ["Ta", 0.5243, 0.3488, 0.6648], ["Ta", 0.1361, 0.0443, 0.8767], ["O", 0.9774, 0.6671, 0.6878], ["O", 0.8033, 0.9733, 0.9121], ["O", 0.2473, 0.0946, 0.7441], ["O", 0.7558, 0.3283, 0.9676], ["O", 0.7249, 0.6119, 0.8557], ["Ta", 0.9958, 0.842, 0.6844], ["O", 0.6249, 0.4543, 0.8097], ["O", 0.3674, 0.333, 0.8961], ["O", 0.2204, 0.6523, 0.692], ["O", 0.9736, 0.8899, 0.8648], ["N", 0.4631, 0.9478, 0.8828], ["Ta", 0.5558, 0.4304, 0.7274], ["N", 0.9746, 0.4658, 0.6442], ["O", 0.1545, 0.9858, 0.9153], ["N", 0.1463, 0.3849, 0.7781], ["O", 0.4714, 0.9719, 0.8212], ["N", 0.4197, 0.267, 0.7017], ["Si", 0.0036, 0.2004, 0.7072], ["Ta", 0.5315, 0.6899, 0.9406], ["Ta", 0.3462, 0.9055, 0.853], ["O", 0.1377, 0.1811, 0.7058], ["Si", 0.144, 0.5072, 0.711], ["O", 0.9321, 0.6951, 0.9045], ["Ta", 0.3904, 0.7741, 0.6719], ["Si", 0.0192, 0.6804, 0.7945], ["O", 0.6983, 0.922, 0.6424], ["Ta", 0.2013, 0.3348, 0.8818], ["Si", 0.8487, 0.0249, 0.6567]]}, "definitions": "The barrier for holes is the channel's valence edge less the insulator's, and that for electrons is the insulator's conduction edge less the channel's. By our own rule, the glass's valence edge passes over one filled level for every 20 anions, which in oxides usually puts it 0.2 to 0.7 eV under the highest, and with nitrogen can put it further. Its conduction edge passes over up to as many empty levels that are spread over fewer than ten atoms.", "notes_on_the_results": {"known_limit": "Against 12 measured cases on GaN and SiC, ten of this method's conduction edges were within about 0.8 eV, as often high as low. MgO's was about 3 eV too low, and that of an oxide of Al and Ti 1.5 eV too high. So a change in the barrier for electrons between insulators was no better than predicting none. "}, "run_times": ["r²SCAN and HSE06 on the channel's crystal (4 atoms): 11 s on 16 vCPUs (Intel Xeon).", "melt, quench and vibrations of the glass with PET-MAD, 6 runs (108 atoms): 2,332 to 2,418 s each on 4 vCPUs (AMD EPYC).", "r²SCAN relaxation of the glass in the DFT code, 6 runs (108 atoms): 131 to 541 s each on 16 vCPUs (AMD EPYC).", "levels of the glass in the DFT code, once with HSE06 and twice with dielectric-dependent PBE0, 6 runs (108 atoms): 228 to 538 s each on 16 vCPUs (AMD EPYC, Intel Xeon).", "melt and quench of the insulator on the channel with PET-MAD, 10 runs (284 atoms): 704 to 1,969 s each on 16 vCPUs (AMD EPYC, Intel Xeon).", "r²SCAN relaxation of the stack in the DFT code, 10 runs (374 atoms): 364 to 1,286 s each on 16 vCPUs (AMD EPYC, Intel Xeon)."]}